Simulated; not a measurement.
{"formula": "La3CuSnSe7", "space_group": "P6_3", "property": "point defect", "of": {"defect": "Cu on La's site"}, "method": {"name": "HSE06 supercell at one k-point, with the atoms held where r²SCAN+rVV10 left them after a search in PBEsol, and corrected for its size", "program": "VASP 6.6.1, with our DFT code for the band gap and the permittivities, and pydefect 0.10.1 for the correction", "known_error": "This sort of defect wasn't checked systematically, but donors' levels deeper than 0.1 eV were 0.3 eV from measured ones on average, and anion vacancies' 0.5 eV; it binds localised holes less deeply than our study in r²SCAN, by up to 2 eV in the widest gaps."}, "notes": ["Charges from 0 to −4 were calculated, in a supercell of 48 atoms whose images lie 10.7 Å apart. There, at one mean-value k-point, away from Γ, VASP relaxed 18 defect structures with PBEsol, and then, with r²SCAN+rVV10, the best at each charge that the defect held. A relaxation stops, often at its first step in the second functional, once it is predicted to gain under 4 meV more in the first or 8 meV in the second, and that gain is counted. One that runs out of steps may have up to 50 meV left. The size correction (after Kumagai and Oba) uses a static permittivity of 15.6 to 19.4 by axis.", "Only the nearest neighbours are listed, so longer bonds may be left out.", "The remaining notes are on the crystal's structure and ground state.", "r²SCAN+rVV10 puts Cu's and Ag's filled d levels too high, so such a compound's gap is typically 0.6 to 1.1 eV too narrow, and can close."], "caution": "Some of these results are doubtful; see the notes after them.", "values": {"host_band_gap_eV": 2.18, "stable_charges": [0, -1, -2], "further_charges_may_be_stable": true, "transition_levels": [{"charges": "0/-1", "above_valence_band_eV": 0.18, "below_conduction_band_eV": 2.0}, {"charges": "-1/-2", "above_valence_band_eV": 0.72, "below_conduction_band_eV": 1.46}]}, "structure": {"cell": {"a": 10.719, "c": 6.313}, "sites": [["La", "6c", 0.1372, 0.3561, 0], ["Cu", "2a", 0, 0, 0.4624], ["Sn", "2b", "1/3", "2/3", 0.5805], ["Se", "2b", "1/3", "2/3", 0.1865], ["Se", "6c", 0.0858, 0.5702, 0.7452], ["Se", "6c", 0.099, 0.2532, 0.475]], "relaxed_in": "r²SCAN+rVV10", "starting_structure": "a calculated one from the Materials Project"}, "ground_state": {"method": "r²SCAN+rVV10", "program": "our DFT code", "energy_above_hull_meV_per_atom": 0, "magnetic_order": "none"}, "notes_on_the_results": {"notes": ["VASP then ran HSE06 on four of the defect's structures and on the perfect cell, with the atoms held. Those are the states that were stable in r²SCAN or might become so, with any other spin that lay lowest in PBEsol but that neither of the two could hold, and the hybrid hasn't tested any other charge. The valence-band top is the perfect cell's highest level, moved by r²SCAN's step from its k-point to the true top, and the gap of 2.2 eV is HSE06's by our DFT code. These values leave out spin–orbit coupling, which narrows the ground state's gap by 0.08 eV.", "As the Fermi level rises through the gap, the defect's charge goes from 0 to −1, then −2. (0/−1) lies 0.18 eV above the valence-band top and 2.00 eV below the conduction-band bottom. (−1/−2) lies 0.72 eV above the valence-band top and 1.46 eV below the conduction-band bottom. No positive state was found to be stable in the gap.", "Counting from the valence-band top, the study from r²SCAN+rVV10's energies, in the same gap, has (0/−1) unsettled at 0.45 eV; (−1/−2) at 0.78 eV. That study's energy at a charge of −1 isn't plain r²SCAN's, whose self-interaction tends to spread a carrier. The trapped hole's energy is taken from its orbital, as calculated in the same structure without that carrier.", "At a charge of −2, it has 3 Se at 2.31 to 2.41 Å and 2 Cu at 2.43 to 2.76 Å, where La had 8 Se at 2.96 to 3.45 Å and 1 Cu at 3.34 Å (of which 5 Se are now 3.75 to 4.69 Å away), and lies 1.8 Å off the site. At a charge of −1, with one unpaired electron and 45% of the atoms' spin on one Cu, it has 5 Se at 2.47 to 2.77 Å, where La had 8 Se at 2.96 to 3.45 Å and 1 Cu at 3.34 Å (of which 1 Cu is now 3.84 Å away and 4 Se are now 4.15 to 4.52 Å away), and lies 1.6 Å off the site. At a charge of 0, it has 5 Se at 2.44 to 2.80 Å, where La had 8 Se at 2.96 to 3.45 Å and 1 Cu at 3.34 Å (of which 1 Cu is now 3.79 Å away and 4 Se are now 4.12 to 4.51 Å away), and lies 1.5 Å off the site.", "With self-interaction taken out, the study in r²SCAN traps a hole 0.78 eV from the valence-band top, at a charge of −1. Methods can differ by half an eV or more on such a carrier, even on one structure.", "Where Cu has a partly filled d or f shell, its levels are less sure, since its structures and spins come from semilocal functionals, and a hybrid too can misplace such a shell. No run was made at a positive charge, since the search stops where PBEsol shows no level of the defect's own for more holes, so such a state isn't ruled out."]}, "run_times": {"this_property": ["Our DFT code, r²SCAN single point, 2 runs (24 atoms): 25 s (36 k-points) and 38 s (96 k-points) on 4 vCPUs (Intel Xeon 6975P-C).", "Our DFT code, r²SCAN single point with band energies, 3 runs (24 atoms): from 46 s (45 k-points, bands at 4 k-points) to 82 s (36 k-points, bands at 38 k-points) on 4 vCPUs (AMD EPYC), summing to 3.1 min.", "Our DFT code, HSE06 single point with band energies (24 atoms, 36 k-points, bands at 3 k-points): 8.8 min on 32 vCPUs (AMD EPYC).", "Our DFT code, r²SCAN DFPT Γ-point phonons, permittivity and Born charges with their ground state (24 atoms, 45 k-points, further k-points of its own for the field's response): 54 min on 4 vCPUs (AMD EPYC 7R43).", "pydefect, finite-size charge corrections, 26 runs: 2 to 4 s each on 4 vCPUs (AMD EPYC), summing to 69 s.", "Its runs, timed or not, include those on the perfect crystal, and the semilocal search for the defect's structures."]}}